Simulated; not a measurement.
{"formula": "MgCdS2", "space_group": "Pna2_1", "property": "band gap", "method": {"name": "HSE06, without phonons or spin–orbit coupling, but for the values that name the coupling", "program": "dft", "known_error": "In our tests on 150 semiconductors to which it gave 1 to 4 eV, HSE06 missed the measured gap by 0.3 eV on average, and was up to about 1 eV too narrow in ionic ones."}, "values": {"band_gap_eV": 3.32, "gap_type": "direct", "valence_top_at": "Γ", "conduction_bottom_at": "Γ", "least_direct_gap_eV": 3.32, "band_gap_with_spin_orbit_eV": 3.3}, "structure": {"cell": {"a": 7.085, "b": 8.175, "c": 6.623}, "sites": [["Mg", "4a", 0.0823, 0.1255, 0], ["Cd", "4a", 0.0853, 0.6244, 0.0002], ["S", "4a", 0.0766, 0.1184, 0.37], ["S", "4a", 0.0893, 0.6317, 0.3858]], "relaxed_in": "r²SCAN", "starting_structure": "a calculated one from the Alexandria database"}, "ground_state": {"method": "r²SCAN", "program": "dft", "energy_above_hull_meV_per_atom": 11, "band_gap_eV": 2.81, "magnetic_order": "none"}, "notes_on_the_results": {"notes": ["The gap with spin–orbit coupling is HSE06's, less the 0.02 eV that the coupling takes from the gap in r²SCAN on this structure."]}, "run_times": {"this_property": ["HSE06 single point with band energies (16 atoms, 36 k-points, bands at 4 k-points): 59 s on 16 vCPUs (AMD EPYC).", "r²SCAN+SOC single point with band energies (16 atoms, 36 k-points, with a search for the band edges over many further k-points): 83 s on 16 vCPUs (AMD EPYC).", "Together these used 38 vCPU-minutes.", "Of these, the runs added for a study of the band edges with spin–orbit coupling (methods run: r²SCAN+SOC) used 22 vCPU-minutes.", "A calculation may also rest on runs that weren't added for it."]}}